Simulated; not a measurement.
{"formula": "Mn2ZrSe4", "space_group": "P4_122", "property": "effective masses", "method": {"name": "r²SCAN without spin–orbit coupling or phonons, as the bare bands' conductivity masses, averaged over each edge's carriers at 300 K", "program": "The DFT code and BoltzTraP2 26.3.1", "known_error": "We have no test on magnets, whose masses depend strongly on the functional."}, "notes": ["A carrier's mass is the harmonic mean over directions.", "The distance to the next band is the least at one k-point, among the states within 0.1 eV of the edge.", "A density-of-states mass is that of one band with both spins which would hold as many carriers.", "The moments are held in their order, which a real crystal may have lost at 300 K. Another order, even of nearly the same energy, can halve or double a heavy mass.", "The remaining notes are on the crystal's structure and ground state.", "r²SCAN can choose the wrong magnetic order, or give one to a crystal that really has none."], "caution": "Some of these results are doubtful; see the notes after them.", "structure": {"cell": {"a": 7.847, "c": 11.012}, "sites": [["Mn", "4a", 0, 0.2483, 0], ["Mn", "4c", 0.2484, 0.2484, 0.375], ["Zr", "4b", 0.5, 0.2364, 0], ["Se", "8d", 0.0125, 0.2485, 0.7557], ["Se", "8d", 0.2533, 0.4865, 0.9946]], "relaxed_in": "r²SCAN", "starting_structure": "a calculated one from the Alexandria database"}, "values": {"electron_mass_mₑ": 0.4, "electron_masses_by_direction_mₑ": {"in the ab plane": 0.42, "along c": 0.37}, "electron_density_of_states_mass_mₑ": 0.23, "effective_density_of_conduction_states_at_300_K_per_cm3": 2.7e+18, "conduction_bottom_at": "Γ", "distance_to_the_next_conduction_band_of_its_spin_eV": 0.52, "distance_to_the_conduction_bottom_of_the_other_spin_eV": 0.42, "hole_mass_mₑ": 0.91, "hole_masses_by_direction_mₑ": {"in the ab plane": 0.68, "along c": 3.1}, "hole_density_of_states_mass_mₑ": 0.63, "effective_density_of_valence_states_at_300_K_per_cm3": 1.2e+19, "valence_top_at": "Γ", "distance_to_the_next_valence_band_of_its_spin_eV": 0.0, "distance_to_the_valence_top_of_the_other_spin_eV": 0.24}, "ground_state": {"method": "r²SCAN", "program": "dft", "energy_above_hull_meV_per_atom": 44, "magnetic_order": "ferrimagnetic"}, "notes_on_the_results": {"notes": ["The gap of these bands, 0.27 eV, is well under HSE06's, 0.91, so their edges may be other states than the real ones, or have other shapes.", "The real crystal may be a metal, without these band edges.", "The remaining notes are on the crystal's structure and ground state.", "Calculated moments can open a gap as narrow as this crystal's in one that is really a metal, as r²SCAN's do in TaSe₂, though a real gap may also be wider."]}, "run_times": {"this_property": ["r²SCAN single point with band energies, 8 runs (28 atoms, 64 k-points, spin-polarised): from 65 s (bands at 18 k-points) to 9.8 min (bands at 160 k-points) on 16 vCPUs, summing to 34 min.", "BoltzTraP2, band interpolation and Boltzmann transport (28 atoms, 10 bands, 190 irreducible k-points): 5 s on 4 vCPUs (AMD EPYC).", "Together these used 9.0 vCPU-hours."]}}